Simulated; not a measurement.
{"formula": "B8O", "space_group": "Cm", "property": "Pockels effect", "method": {"name": "r²SCAN perturbation theory for χ⁽²⁾, the Raman tensors, the Born charges and the vibrations at Γ, in a clamped cell at 0 K and at low optical frequency", "program": "The DFT code, with our own scripts for combining those by Veithen, Gonze and Ghosez's formula", "known_error": "In our tests on ten bulk crystals with gaps over 1.5 eV in r²SCAN, a main entry was typically 16% from the measured one and 0.6 to 1.3 times it, but three or four times off against films of AlN and GaN, and other entries were rougher."}, "notes": ["r is in Voigt's notation, with x along a, y along b and z normal to both. Symmetry gives the entries that aren't listed, and all change sign in the inverted crystal.", "Each largest value is over all polarisations of the light and directions of the field. The field's sense, which isn't given, is the one that makes r positive, and its parts' signs follow that.", "A field E changes the refractive index n by −n³rE/2.", "The electrons' and the ions' parts are given for the six largest entries only.", "The remaining notes are on the crystal's structure and ground state.", "The gap in r²SCAN is typically 20 to 30% too narrow, by our tests."], "values": {"largest_r_pm_per_V": 0.84, "largest_n3r_pm_per_V": 13.1, "largest_n3r_over_the_permittivity_along_the_field_pm_per_V": 1.86, "of_the_largest_r": {"light_polarised": "at θ = 15° from z and φ = 180° from x", "field": "at θ = 18° from z and φ = 180° from x", "electrons_part_pm_per_V": 0.81, "ions_part_pm_per_V": 0.03, "clamped_permittivity_along_the_field": 7.05, "vibrations_that_give_most": [{"frequency_cm-1": 1142, "part_pm_per_V": 0.02, "kinetic_energy": "93% on B"}]}, "r_pm_per_V": {"r33": 0.73, "r23": -0.58, "r42": -0.56, "r62": 0.31, "r31": -0.27, "r53": -0.23, "r21": 0.22, "r11": -0.09, "r51": 0.01, "r13": -0.01}, "electrons_parts_pm_per_V": {"r33": 0.72, "r23": -0.58, "r42": -0.6, "r62": 0.26, "r31": -0.23, "r53": -0.23}, "ions_parts_pm_per_V": {"r33": 0.01, "r23": 0.01, "r42": 0.03, "r62": 0.05, "r31": -0.04, "r53": 0.0}, "refractive_indices_for_light_polarised": {"at θ = 18° from z and φ = 180° from x": 2.5, "along b": 2.528, "at θ = 72° from z and φ = 0° from x": 2.531}}, "structure": {"cell": {"a": 8.77, "b": 5.301, "c": 9.117, "beta": 110.2}, "sites": [["B", "2a", 0, 0, 0], ["B", "2a", 0.0739, 0, 0.655], ["B", "2a", 0.2031, 0, 0.9864], ["B", "2a", 0.3724, 0, 0.1438], ["B", "2a", 0.4973, 0, 0.4758], ["B", "2a", 0.5792, 0, 0.1527], ["B", "2a", 0.7053, 0, 0.4829], ["B", "2a", 0.8664, 0, 0.6534], ["B", "4b", 0.0023, 0.2204, 0.2065], ["B", "4b", 0.0751, 0.2609, 0.9216], ["B", "4b", 0.0768, 0.2349, 0.4134], ["B", "4b", 0.2022, 0.1659, 0.8186], ["B", "4b", 0.2068, 0.3305, 0.3138], ["B", "4b", 0.3672, 0.3344, 0.8245], ["B", "4b", 0.3714, 0.1698, 0.3094], ["B", "4b", 0.4949, 0.2373, 0.7179], ["O", "2a", 0.1029, 0, 0.5047], ["O", "2a", 0.4654, 0, 0.6264], ["O", "2a", 0.6107, 0, 0.0067]], "relaxed_in": "r²SCAN", "starting_structure": "a calculated one from the Materials Project"}, "ground_state": {"method": "r²SCAN", "program": "dft", "energy_above_hull_meV_per_atom": 20, "magnetic_order": "none"}, "notes_on_the_results": {"notes": ["The electrons' response keeps r²SCAN's own gap, which is about 2.7 eV on its k-mesh, though a mesh can miss the band edges. The cell is clamped, as above its acoustic resonances, so the part that a piezoelectric strain adds is left out.", "The product n³r is largest for about the same light and field as r.", "The ratio of n³r to the clamped permittivity along the field is largest for about the same light and field as r."]}, "run_times": {"this_property": ["r²SCAN DFPT Raman tensors and χ⁽²⁾ with their ground state (27 atoms, 75 k-points, further k-points of its own for the field's response): 2.3 min on 16 vCPUs (AMD EPYC).", "r²SCAN DFPT Γ-point phonons, permittivity and Born charges with their ground state (27 atoms, 75 k-points, further k-points of its own for the field's response): 65 s on 16 vCPUs (AMD EPYC).", "Together these used 54 vCPU-minutes."]}}